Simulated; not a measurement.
{"title": "Surface group's replacement, on amorphous Si₃N₄ with 4.3 NH₂ and 4.3 NH per nm²: H₂O₂ replaces a surface NH₂ with OOH, releasing NH₃", "sort": "surface group's replacement", "process": "Steps of this sort occur in a surface's treatment before or during atomic layer deposition. These molecules and this surface are one of many combinations that were calculated for comparison, and need not be a working process.", "equation": "NH₂* + H₂O₂ → OOH* + NH₃", "notation": "A star marks what is bound to the surface.", "surface": "amorphous Si₃N₄ with 4.3 NH₂ and 4.3 NH per nm²", "molecules": ["H₂O₂, hydrogen peroxide", "NH₃, ammonia"], "series": [{"series": "on several surfaces: H₂O₂ replaces a surface NH₂ with OOH, releasing NH₃", "what_changes": "the surface", "here": "amorphous Si₃N₄ with 4.3 NH₂ and 4.3 NH per nm²"}, {"series": "on amorphous Si₃N₄ with 4.3 NH₂ and 4.3 NH per nm²: HY replaces a surface NH₂ with Y, releasing NH₃", "what_changes": "the molecule HY", "here": "H₂O₂"}], "method": {"slab": "The slab was cut from a glass that learned NEP potentials quenched from the melt, and that r²SCAN+rVV10 relaxed to zero stress. Its lower part is held, and the cut bonds there are capped with H. The learned PET-MAD-S 1.6 annealed both the glass and the slab's top, and r²SCAN+rVV10 then chose among several forms. This is one patch of 1.2 nm² of one glass, whose sites differ from each other and from other patches'. Its top has tetrahedra that share an edge, which may be unusually reactive. For this record DFT relaxed all but the 39 held atoms of the slab's 105 (Si₃₁N₄₆H₂₈), in a periodic cell of 10.73 by 10.87 Å at 87° (1.16 nm²) that is 22.5 Å high. Any DFT that went into making the slab beforehand, as for its lattice constants, was done in our DFT code, another plane-wave PAW code.", "dft": "Plane-wave PAW DFT in VASP 6.6.1, with a cutoff of 500 eV, the Γ point alone, Gaussian smearing of 0.01 eV and a dipole correction. Each gas is one molecule in a box, at the same cutoff. The PAW datasets are VASP's H_GW, N_GW_new, O_GW_new and Si, whose projectors are applied in real space on slabs. Structures were converged on r²SCAN+rVV10's own forces, to 0.03 eV/Å unless a doubt says otherwise, by our optimiser, in which a learned potential only chooses the next point. Each energy is then a single point from a fresh start, with its total moment held at a whole number. Where a closed shell on a slab had orbitals that polarise easily, or a narrow gap, a start with opposed moments was tried too, and a triplet if that won, if the gap was narrow or, in r²SCAN+rVV10, if one atom had filled and empty levels close together. A molecule with a small gap was tried at other total moments. Other methods began from r²SCAN+rVV10's moments, and on a slab kept an open shell's total. The lowest state is given, and that search can miss a lower one. The values in HSE06-D3(BJ), rev-vdW-DF2 and RPBE are such single points on r²SCAN+rVV10's structures, and not those methods' own minima or saddles. RPBE has no dispersion term, so can put a state that dispersion binds, as it does a large adsorbed molecule, far too high. Short launches in RPBE start each run, seed its spins, and print the charges of r²SCAN+rVV10's orbitals, which they then hold still. Their energies and forces, of which VASP can warn, aren't used.", "search": "Paths were searched with the potential PET-MAD (PET-MAD-S 1.6, learned from r²SCAN without spin), with D3(BJ) added. From 5 choices of reacting atoms it relaxed 224 poses with the bonds half made, tried to climb from 32 of them to saddles, and drove the bonds from 20 other starts, and found 39 paths, repeats included. The choices were of these sorts: in place of an NH₂ bonded to one Si, with the molecule's hydrogen going straight to the NH₂; in place of an NH₂ bonded to one Si, with the molecule's proton passed on by an NH₂ bonded to one Si. A second learned potential made 166 further searches for saddles and relaxed 200 poses of the adsorbed gas. 8 of the lowest paths were then tried in DFT. The record gives one that runs downhill from the gas if there is one, and otherwise the lowest, preferring those without side reactions. Each saddle has a negative curvature in DFT, and was followed down on both sides. A lower path, or another reaction altogether, may exist. Any barrier between the gas and the path's start wasn't searched for in DFT.", "zero_point_terms": "They are harmonic, from the vibrations of 11 atoms at and around the reacting bonds, with all the others held. Each is for r²SCAN+rVV10's own states, and needn't suit a method whose value is between others. DFT's are from central differences of 0.03 Å, which soften the turning of an X–H, so that a free H₂'s or HF's reads up to about 200i cm⁻¹. "}, "known_errors": ["This sort of step hasn't been checked against measurements. Where 17 of our saddles' energies from the gas were set against experiments, mostly for small molecules on silicon and metals, r²SCAN+rVV10 was off by 0.38 eV on average (70% of their mean size), and too low in 16. On the same structures the error was 0.30 eV (55%) in rev-vdW-DF2, 0.28 eV (51%) in RPBE. These checks, and any counts of repeated searches, are from calculations in our DFT code, another code. On our DFT code's structures for 81 cases, VASP's barriers and energies differed from that code's by a mean 0.016 eV in r²SCAN+rVV10 (1.4% of their mean size), by 0.009 eV or less in HSE06-D3(BJ) and RPBE (under 1%), and by 0.031 eV in rev-vdW-DF2 (3%). In the 38 quickest of 64 cases that were repeated whole, r²SCAN+rVV10's values differed by a median 0.013 eV (1%). But three of those searches ended with another path or site, and had values up to fourfold, or 1.5 eV, apart.", "In 97 random steps of this kind, searched with one potential, a second search with twice the tries found a path more than 0.1 eV lower, or one with no barrier, in 16, where barriers averaged 0.9 eV. Three slower ones hadn't ended, and neither search can find a mechanism that wasn't among its routes.", "In our DFT code, a finer k-mesh moved barriers and reaction energies by under 0.01 eV on average (under 1%), and by 0.17 eV at most.", "Energies are electronic ones, extrapolated to no smearing, with no zero-point, thermal or entropy terms and no spin–orbit coupling. They hold for this slab and coverage, and the slab's size wasn't varied for this case."], "reacting_bonds": {"site_and_mechanism": "in place of an NH₂ bonded to one Si, with the molecule's hydrogen going straight to the NH₂", "bonds_to_form": ["H108–N97", "Si63–O106"], "bonds_to_break": ["O106–H108"], "bonds_free_to_break_or_stay": ["Si63–N97"]}, "outcome": "Three saddles were found on the path.", "values": [{"quantity": "barrier", "definition": "The energy of saddle 2 less that of the path's start. It's the path's largest rise from a minimum to a later saddle. In HSE06-D3(BJ), another of the path's saddles or minima gives a larger value, which is the one given.", "eV": {"r²SCAN+rVV10": 1.14, "HSE06-D3(BJ)": 1.27, "rev-vdW-DF2": 1.04, "RPBE": 1.23}, "agreement": "The slab's 3 methods with dispersion span 0.23 eV, or 20% of r²SCAN+rVV10's value.", "zero_point_term_to_add_eV": {"r²SCAN+rVV10": 0.02}}, {"quantity": "saddle's energy from the gas", "definition": "The energy of saddle 2 less that of the reactants apart. It's negative where the saddle lies below the gas's level. In HSE06-D3(BJ), another of the path's saddles or minima gives a larger value, which is the one given.", "eV": {"r²SCAN+rVV10": 0.08, "HSE06-D3(BJ)": 0.29, "rev-vdW-DF2": 0.04, "RPBE": 0.93}, "agreement": "The slab's 3 methods with dispersion agree on the sign, and span 0.25 eV. RPBE, without dispersion, has the same sign as r²SCAN+rVV10.", "zero_point_term_to_add_eV": {"r²SCAN+rVV10": 0.11}}, {"quantity": "reverse barrier", "definition": "The energy of saddle 2 less that of the path's end. It's the largest such rise on the way back from the path's end. In HSE06-D3(BJ), another of the path's saddles or minima gives a larger value, which is the one given.", "eV": {"r²SCAN+rVV10": 0.93, "HSE06-D3(BJ)": 0.97, "rev-vdW-DF2": 0.82, "RPBE": 1.22}, "agreement": "The slab's 3 methods with dispersion span 0.15 eV, or 16% of r²SCAN+rVV10's value.", "zero_point_term_to_add_eV": {"r²SCAN+rVV10": 0.04}}, {"quantity": "adsorption energy", "definition": "The energy of the path's start less that of the reactants apart. It's negative where the gas binds, before it reacts. Only places near the reacting sites were searched.", "eV": {"r²SCAN+rVV10": -1.07, "HSE06-D3(BJ)": -0.99, "rev-vdW-DF2": -1.0, "RPBE": -0.3}, "agreement": "The slab's 3 methods with dispersion agree on the sign, and span 0.08 eV, or 7% of r²SCAN+rVV10's value. RPBE, without dispersion, has the same sign as r²SCAN+rVV10.", "zero_point_term_to_add_eV": {"r²SCAN+rVV10": 0.09}}, {"quantity": "reaction energy", "definition": "The energy of the products apart less that of the reactants apart. It's negative where the step releases energy. The surface after was relaxed from this path's end, and may not be in its lowest form.", "eV": {"r²SCAN+rVV10": -0.52, "HSE06-D3(BJ)": -0.38, "rev-vdW-DF2": -0.47, "RPBE": -0.3}, "agreement": "The slab's 3 methods with dispersion agree on the sign, and span 0.14 eV, or 27% of r²SCAN+rVV10's value. RPBE, without dispersion, has the same sign as r²SCAN+rVV10.", "zero_point_term_to_add_eV": {"r²SCAN+rVV10": -0.01}}, {"quantity": "reaction energy to the lowest product found", "definition": "The same equation's energy, to the lowest product of a separate search over sites and conformers, which a learned potential proposed and DFT relaxed. No path to that product was calculated. This case's series take this value. Its route or site, before it relaxed: in place of an NH₂ bonded to one Si, with the molecule's proton passed on by an NH₂ bonded to one Si. In it Si63 is bonded to O106, N53, N66 and N45; N103 is bonded to H108, H105 and Si71; O106 is bonded to O107 and Si63; H108 is bonded to N103.", "eV": {"r²SCAN+rVV10": -0.77, "HSE06-D3(BJ)": -0.63, "rev-vdW-DF2": -0.74, "RPBE": -0.6}, "agreement": "The slab's 3 methods with dispersion agree on the sign, and span 0.14 eV, or 18% of r²SCAN+rVV10's value. RPBE, without dispersion, has the same sign as r²SCAN+rVV10."}, {"quantity": "reaction energy before anything leaves", "definition": "The energy of the path's end less that of the reactants apart.", "eV": {"r²SCAN+rVV10": -0.85, "HSE06-D3(BJ)": -0.68, "rev-vdW-DF2": -0.77, "RPBE": -0.29}, "agreement": "The slab's 3 methods with dispersion agree on the sign, and span 0.17 eV, or 20% of r²SCAN+rVV10's value. RPBE, without dispersion, has the same sign as r²SCAN+rVV10.", "zero_point_term_to_add_eV": {"r²SCAN+rVV10": 0.07}}, {"quantity": "desorption energy of what leaves", "definition": "The energy of the products apart less that of the path's end. It includes the surface's relaxation afterwards, and no barrier to it was searched for.", "eV": {"r²SCAN+rVV10": 0.34, "HSE06-D3(BJ)": 0.3, "rev-vdW-DF2": 0.3, "RPBE": -0.01}, "agreement": "The slab's 3 methods with dispersion agree on the sign, and span 0.04 eV, or 12% of r²SCAN+rVV10's value.", "zero_point_term_to_add_eV": {"r²SCAN+rVV10": -0.08}}], "rate_constants": {"about": "log₁₀ of rates in s⁻¹ over one saddle at one site, by harmonic transition-state theory. Each takes its method's energies, and r²SCAN+rVV10's quantum vibrations of the atoms that the zero-point terms cover, with those under 50 cm⁻¹ raised to that. The spread is that of the methods with dispersion. It isn't the whole error, since tunnelling, other paths, anharmonic motion and the other atoms' entropy are left out. None is given where a barrier is too low for the theory, or from a molecule that the method binds by under 3kT. They haven't been checked against measurements, and aren't rates of growth or etching.", "tables": [{"of": "From the gas over saddle 2. It's for a free site and an ideal gas at 1 Torr, and holds while adsorbed molecules mostly desorb again. None is given where they would mostly fill the site.", "rates": [{"celsius": 200, "log10_per_second": {"r²SCAN+rVV10": -1.6, "HSE06-D3(BJ)": -3.5, "rev-vdW-DF2": -1.2, "RPBE": -10.6}, "spread_in_decades": 2.3}, {"celsius": 300, "log10_per_second": {"r²SCAN+rVV10": -1.3, "HSE06-D3(BJ)": -2.8, "rev-vdW-DF2": -1.0, "RPBE": -8.8}, "spread_in_decades": 1.8}, {"celsius": 400, "log10_per_second": {"r²SCAN+rVV10": -1.1, "HSE06-D3(BJ)": -2.4, "rev-vdW-DF2": -0.8, "RPBE": -7.4}, "spread_in_decades": 1.6}]}, {"of": "From the path's start over saddle 2. The molecule can desorb instead, so this doesn't rank gases by how readily they react.", "rates": [{"celsius": 100, "log10_per_second": {"r²SCAN+rVV10": -3.7, "HSE06-D3(BJ)": -5.1, "rev-vdW-DF2": -2.3, "RPBE": -4.9}, "spread_in_decades": 2.8}, {"celsius": 200, "log10_per_second": {"r²SCAN+rVV10": -0.5, "HSE06-D3(BJ)": -1.5, "rev-vdW-DF2": 0.7, "RPBE": -1.3}, "spread_in_decades": 2.2}, {"celsius": 300, "log10_per_second": {"r²SCAN+rVV10": 1.7, "HSE06-D3(BJ)": 0.8, "rev-vdW-DF2": 2.6, "RPBE": 0.9}, "spread_in_decades": 1.8}, {"celsius": 400, "log10_per_second": {"r²SCAN+rVV10": 3.2, "HSE06-D3(BJ)": 2.4, "rev-vdW-DF2": 4.0, "RPBE": 2.6}, "spread_in_decades": 1.6}]}, {"of": "Backwards from the path's end over saddle 2. The molecule can desorb instead, so this doesn't rank gases by how readily they react.", "rates": [{"celsius": 100, "log10_per_second": {"r²SCAN+rVV10": -1.5, "HSE06-D3(BJ)": -1.7, "rev-vdW-DF2": 0.0, "RPBE": null}, "spread_in_decades": 1.7}, {"celsius": 200, "log10_per_second": {"r²SCAN+rVV10": 1.1, "HSE06-D3(BJ)": 1.0, "rev-vdW-DF2": 2.3, "RPBE": null}, "spread_in_decades": 1.3}, {"celsius": 300, "log10_per_second": {"r²SCAN+rVV10": 2.8, "HSE06-D3(BJ)": 2.7, "rev-vdW-DF2": 3.8, "RPBE": null}, "spread_in_decades": 1.1}, {"celsius": 400, "log10_per_second": {"r²SCAN+rVV10": 4.0, "HSE06-D3(BJ)": 3.9, "rev-vdW-DF2": 4.8, "RPBE": null}, "spread_in_decades": 0.9}]}]}, "notes": ["HSE06-D3(BJ)'s exact exchange is on VASP's coarser grid (PRECFOCK = Fast). "], "states": {"about": "All of these are r²SCAN+rVV10's, unless a key names another method. An atom's number is its place in the cell, and a bonded neighbour is any atom within about 1.3 times the sum of the covalent radii, which at a saddle can be a mere contact. Energies count from the surface before the step, with any arriving gas far away. An imaginary wavenumber is from DFT's curvature along a direction that the optimiser's model gave, so its size is roughly a lower limit. Stiff vibrations are the harmonic ones above 1300 cm⁻¹, of the atoms around the reacting bonds alone. A slab's gap and edges are those of the whole thin slab at its k-points, surface states and underside included, so they aren't the material's own. Where a molecule has no bound empty level, its LUMO is a state of its box. The dipole is the whole cell's, and is positive where its positive end is on top. Bader's charges are left out where their basins were doubtful, and on a slab with covalent bonds between like atoms, where their signs can mislead. Hirshfeld's are on another scale, and are usually several times smaller. ", "in_order": [{"state": "the surface before the step", "is": "a minimum", "lengths_Å": {"Si63–N97": 1.72}, "stiff_vibrations_per_cm": [1545, 3507, 3607], "bonded_neighbours_Å": {"Si63": "N97 1.72, N66 1.75, N53 1.77, N45 1.77", "N97": "H98 1.01, H99 1.01, Si63 1.72"}, "hirshfeld_charges_e": {"Si63": 0.47, "N97": -0.31}, "gap_eV": {"r²SCAN+rVV10": 3.74, "HSE06-D3(BJ)": 4.34}, "band_edges_from_the_vacuum_eV": {"r²SCAN+rVV10": {"highest_filled": -4.51, "lowest_empty": -0.78}, "HSE06-D3(BJ)": {"highest_filled": -5.17, "lowest_empty": -0.83}}, "dipole_e_Å": 0.49}, {"state": "the arriving gas", "is": "a molecule of H₂O₂", "lengths_Å": {"O106–H108": 0.97}, "stiff_vibrations_per_cm": [1327, 1430, 3727, 3729], "bonded_neighbours_Å": {"O106": "H108 0.97, O107 1.45", "H108": "O106 0.97"}, "hirshfeld_charges_e": {"O106": -0.16, "H108": 0.16}, "homo_lumo_gap_eV": {"r²SCAN+rVV10": 5.93, "HSE06-D3(BJ)": 7.35}}, {"state": "the path's start", "is": "a minimum", "energy_eV": -1.07, "lengths_Å": {"H108–N97": 1.73, "Si63–O106": 3.54, "O106–H108": 1.01, "Si63–N97": 1.75}, "stiff_vibrations_per_cm": [1442, 1545, 1583, 2962, 3326, 3443, 3542], "bonded_neighbours_Å": {"Si63": "N66 1.74, N53 1.75, N97 1.75, N45 1.76", "N97": "H98 1.02, H99 1.02, Si63 1.75", "O106": "H108 1.01, O107 1.46", "H108": "O106 1.01"}, "hirshfeld_charges_e": {"Si63": 0.47, "N97": -0.26, "O106": -0.16, "H108": 0.09}, "gap_eV": {"r²SCAN+rVV10": 3.97, "HSE06-D3(BJ)": 4.71}, "dipole_e_Å": 0.15}, {"state": "saddle 1", "is": "a saddle", "energy_eV": -0.03, "lengths_Å": {"H108–N97": 1.05, "Si63–O106": 3.62, "O106–H108": 2.01, "Si63–N97": 1.86}, "angles_deg": {"O106–H108–N97": 149, "Si63–N97–H108": 111, "H108–O106–Si63": 40, "N97–Si63–O106": 55}, "imaginary_wavenumber_per_cm": 294, "stiff_vibrations_per_cm": [1378, 1555, 1626, 2911, 3301, 3466, 3573], "bonded_neighbours_Å": {"Si63": "N53 1.72, N66 1.72, N45 1.73, N97 1.86", "N97": "H98 1.02, H99 1.03, H108 1.05, Si63 1.86", "O106": "O107 1.49", "H108": "N97 1.05"}, "hirshfeld_charges_e": {"Si63": 0.49, "N97": -0.13, "O106": -0.29, "H108": 0.1}, "gap_eV": {"r²SCAN+rVV10": 2.98, "HSE06-D3(BJ)": 3.99}, "dipole_e_Å": 0.09}, {"state": "intermediate 1", "is": "a minimum", "energy_eV": -0.15, "lengths_Å": {"H108–N97": 1.12, "Si63–O106": 4.01, "O106–H108": 2.4, "Si63–N97": 1.84}}, {"state": "saddle 2", "is": "a saddle", "energy_eV": 0.08, "lengths_Å": {"H108–N97": 1.06, "Si63–O106": 2.49, "O106–H108": 2.0, "Si63–N97": 1.86}, "angles_deg": {"O106–H108–N97": 105, "Si63–N97–H108": 109, "H108–O106–Si63": 64, "N97–Si63–O106": 68}, "stiff_vibrations_per_cm": [1327, 1400, 1588, 1630, 2703, 3311, 3418, 3439], "bonded_neighbours_Å": {"Si63": "N66 1.73, N45 1.75, N53 1.79, N97 1.86", "N97": "H98 1.02, H99 1.03, H108 1.06, Si63 1.86", "O106": "O107 1.48", "H108": "N97 1.06"}, "hirshfeld_charges_e": {"Si63": 0.48, "N97": -0.15, "O106": -0.26, "H108": 0.09}, "gap_eV": {"r²SCAN+rVV10": 3.42, "HSE06-D3(BJ)": 4.33}, "dipole_e_Å": 0.24}, {"state": "intermediate 2", "is": "a minimum", "energy_eV": -0.16, "lengths_Å": {"H108–N97": 1.03, "Si63–O106": 1.85, "O106–H108": 2.18, "Si63–N97": 1.95}}, {"state": "saddle 3", "is": "a saddle", "energy_eV": 0.07, "lengths_Å": {"H108–N97": 1.02, "Si63–O106": 1.75, "O106–H108": 2.35, "Si63–N97": 2.53}, "angles_deg": {"O106–H108–N97": 89, "Si63–N97–H108": 98, "H108–O106–Si63": 87, "N97–Si63–O106": 70}, "stiff_vibrations_per_cm": [1366, 1600, 1657, 3332, 3410, 3536, 3586], "bonded_neighbours_Å": {"Si63": "O106 1.75, N66 1.76, N45 1.79, N53 1.80", "N97": "H98 1.01, H99 1.01, H108 1.02", "O106": "O107 1.47, Si63 1.75", "H108": "N97 1.02"}, "hirshfeld_charges_e": {"Si63": 0.49, "N97": -0.22, "O106": -0.17, "H108": 0.08}, "gap_eV": {"r²SCAN+rVV10": 3.75, "HSE06-D3(BJ)": 4.49}, "dipole_e_Å": 0.31}, {"state": "the path's end", "is": "a minimum", "energy_eV": -0.85, "lengths_Å": {"H108–N97": 1.01, "Si63–O106": 1.69, "O106–H108": 2.61, "Si63–N97": 4.09}, "stiff_vibrations_per_cm": [1392, 1641, 1661, 3417, 3506, 3530, 3573], "bonded_neighbours_Å": {"Si63": "O106 1.69, N66 1.73, N53 1.74, N45 1.76", "N97": "H98 1.01, H108 1.01, H99 1.02", "O106": "O107 1.47, Si63 1.69", "H108": "N97 1.01"}, "hirshfeld_charges_e": {"Si63": 0.47, "N97": -0.27, "O106": -0.16, "H108": 0.09}, "gap_eV": {"r²SCAN+rVV10": 3.88, "HSE06-D3(BJ)": 4.54}, "dipole_e_Å": 0.34}, {"state": "the surface after the step", "is": "a minimum", "lengths_Å": {"Si63–O106": 1.69}, "stiff_vibrations_per_cm": [1400, 3551], "bonded_neighbours_Å": {"Si63": "O106 1.69, N66 1.73, N53 1.74, N45 1.76", "O106": "O107 1.46, Si63 1.69"}, "hirshfeld_charges_e": {"Si63": 0.47, "O106": -0.18}, "gap_eV": {"r²SCAN+rVV10": 3.9, "HSE06-D3(BJ)": 4.61}, "band_edges_from_the_vacuum_eV": {"r²SCAN+rVV10": {"highest_filled": -4.89, "lowest_empty": -0.99}, "HSE06-D3(BJ)": {"highest_filled": -5.54, "lowest_empty": -0.94}}, "dipole_e_Å": 0.23}, {"state": "the leaving gas", "is": "a molecule of NH₃", "lengths_Å": {"H108–N97": 1.01}, "stiff_vibrations_per_cm": [1660, 1664, 3449, 3570, 3574], "bonded_neighbours_Å": {"N97": "H98 1.01, H108 1.01, H99 1.01", "H108": "N97 1.01"}, "hirshfeld_charges_e": {"N97": -0.3, "H108": 0.1}, "homo_lumo_gap_eV": {"r²SCAN+rVV10": 6.21, "HSE06-D3(BJ)": 6.75}}]}, "structures": {"about": "Positions in Å of the reacting groups and the atoms that hold them, with the vacuum along +z. The slab is periodic in its plane, so two bonded atoms may be printed a cell apart. The minima and saddles are r²SCAN+rVV10's.", "the path's start": "N45 2.30 5.34 11.28; N53 -0.21 4.11 11.81; Si63 1.44 4.25 12.36; N66 2.22 2.70 12.58; N97 1.54 4.95 13.96; H98 1.09 5.85 14.06; H99 1.19 4.32 14.69; O106 4.22 5.26 14.30; O107 4.21 6.70 14.54; H108 3.23 5.08 14.28; H109 3.72 7.04 13.74", "saddle 1": "N45 2.31 5.35 11.28; N53 -0.21 4.12 11.82; Si63 1.45 4.20 12.25; N66 2.21 2.68 12.53; N97 1.51 4.89 13.98; H98 0.90 5.70 14.09; H99 1.20 4.13 14.61; O106 4.46 4.82 14.16; O107 3.92 6.19 14.43; H108 2.49 5.17 14.24; H109 3.78 6.57 13.54", "saddle 2": "N45 2.29 5.36 11.28; N53 -0.17 4.11 11.83; Si63 1.52 4.27 12.40; N66 2.23 2.70 12.57; N97 1.08 4.95 14.08; H98 0.16 5.38 14.11; H99 1.07 4.13 14.70; O106 3.55 4.77 13.76; O107 3.39 6.09 14.41; H108 1.85 5.60 14.41; H109 3.37 6.70 13.64", "saddle 3": "N45 2.28 5.37 11.27; N53 -0.13 4.12 11.90; Si63 1.56 4.29 12.51; N66 2.21 2.66 12.55; N97 0.33 5.25 14.50; H98 -0.61 5.61 14.49; H99 0.43 4.51 15.18; O106 2.70 4.64 13.79; O107 2.88 6.03 14.24; H108 1.01 5.97 14.74; H109 3.02 6.55 13.41", "the path's end": "N45 2.28 5.36 11.27; N53 -0.20 4.16 11.91; Si63 1.48 4.22 12.36; N66 2.19 2.65 12.54; N97 -0.05 4.44 16.14; H98 -0.22 4.37 17.14; H99 0.69 3.78 15.90; O106 1.85 4.69 13.93; O107 1.52 6.10 14.21; H108 0.34 5.36 15.95; H109 2.21 6.57 13.70"}, "run_times": ["search for the step's paths with the learned potential PET-MAD and D3(BJ) (109 atoms): 6,021 s on 16 vCPUs (AMD EPYC).", "first guesses at the step's saddles with the learned potential PET-MAD and D3(BJ) (109 atoms): 634 s on 16 vCPUs (AMD EPYC).", "searches for saddles and their ends with a learned potential, and not DFT, 3 runs (109 atoms): 27 to 223 s each on one shared H100.", "turning groups about their bonds, with no energies: 2 s on 4 vCPUs (AMD EPYC).", "relaxations with a learned potential, and not DFT, 2 runs (105 to 109 atoms): 33 to 48 s each on one shared H100.", "checks of the proposed structures with the learned potential PET-MAD and D3(BJ), 2 runs (109 atoms): 43 to 167 s each on 8 vCPUs (AMD EPYC, Intel Xeon).", "r²SCAN+rVV10 relaxation in VASP, with the learned potential PET-MAD choosing the steps, 10 runs (105 to 109 atoms): 183 to 381 s each on 32 vCPUs (AMD EPYC, Intel Xeon).", "r²SCAN+rVV10 single point in VASP, after a rough start in RPBE, 17 runs (105 to 109 atoms): 155 to 376 s each on 32 vCPUs (AMD EPYC, Intel Xeon).", "r²SCAN+rVV10 relaxation of a molecule in VASP, with the learned potential PET-MAD choosing the steps, 2 runs (4 atoms): 111 to 191 s each on 8 vCPUs (AMD EPYC, Intel Xeon).", "r²SCAN+rVV10 single point of a molecule in VASP, after a rough start in RPBE, 2 runs (4 atoms): 104 to 128 s each on 8 vCPUs (AMD EPYC).", "r²SCAN+rVV10 search for saddles and their ends in VASP, with the learned potential PET-MAD choosing the steps, 2 runs (109 atoms): 4,277 to 5,778 s each on 32 vCPUs (AMD EPYC).", "search for the lowest product with the learned potential PET-MAD and D3(BJ) (109 atoms): 593 s on 16 vCPUs (AMD EPYC).", "rev-vdW-DF2 single point in VASP, after a rough start in RPBE, 8 runs (105 to 109 atoms): 101 to 297 s each on 16 vCPUs (AMD EPYC, Intel Xeon).", "RPBE single point in VASP, after a rough start in RPBE, 8 runs (105 to 109 atoms): 80 to 266 s each on 16 vCPUs (AMD EPYC, Intel Xeon).", "HSE06-D3(BJ) single point in VASP, after a rough start in RPBE, 8 runs (105 to 109 atoms): 162 to 872 s each on 32 vCPUs (AMD EPYC, Intel Xeon).", "rev-vdW-DF2 single point of a molecule in VASP, after a rough start in RPBE, 2 runs (4 atoms): 36 to 38 s each on 8 vCPUs (AMD EPYC, Intel Xeon).", "RPBE single point of a molecule in VASP, after a rough start in RPBE, 2 runs (4 atoms): 16 to 24 s each on 8 vCPUs (AMD EPYC, Intel Xeon).", "HSE06-D3(BJ) single point of a molecule in VASP, after a rough start in RPBE, 2 runs (4 atoms): 27 to 33 s each on 8 vCPUs (AMD EPYC, Intel Xeon).", "r²SCAN+rVV10 force constants by finite differences in VASP, 7 runs (105 to 109 atoms): 1,950 to 4,932 s each on 32 vCPUs (AMD EPYC, Intel Xeon).", "r²SCAN+rVV10 force constants by finite differences in VASP, 2 runs (4 atoms): 560 to 717 s each on 8 vCPUs (AMD EPYC)."]}